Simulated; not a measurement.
{"fragment": "Ir(CO)", "formula": "IrCO", "covered_by": "CO*, 6 in the cell, or 5.8 a nm²", "face": "Ir(111)", "about": "Part of a network of reactions for the thermal atomic layer deposition of Ir on itself. The slab was cut from the crystal at rev-vdW-DF2's lattice (a = 3.859 Å), and is 11.1 Å thick, with its lowest 67% of atoms held. In rev-vdW-DF2's tests of this slab with Cl, CO and an adatom, a finer k-mesh than the energies' moved an energy of adsorption by up to 0.02 eV (1.0%), a wider cell (where the site was the same) by 0.05 eV (2.3%), and more held layers by 0.06 eV (2.9%), where the percentages are of those energies' mean size.", "method": "Plane-wave PAW DFT in our DFT code. rev-vdW-DF2 made the structures and vibrations, from starts that learned potentials proposed, and r²SCAN+rVV10, optB88-vdW and RPBE are single points on those structures. optB88-vdW is close kin to rev-vdW-DF2, so their agreement shows little. RPBE has no dispersion, so it binds large fragments too weakly, to the slab and to each other. A star marks what is adsorbed. Energies are electronic, with no zero-point energy unless they say so. PET-MAD ran with D3 dispersion. The slab is Ir96, with its lowest 64 atoms held, in a cell of 1.03 nm² by 27.5 Å, with a dipole correction. Its k-mesh is 2×2 shifted for structures and 3×3 shifted for energies, which are extrapolated from a Gaussian smearing of 0.2 eV. Each energy had a search for lower electronic states. rev-vdW-DF2's also tested for a magnet, and the other methods have spin only where it found one. In a bond or a structure the slab's atoms are marked (s) and the layer's (l), and z is from the slab's highest atom under the layer alone. Atoms count as bonded within 1.22 times the sum of their covalent radii plus 0.1 Å, and hollows of different stacking aren't told apart. Wavenumbers are with the slab held still, so by the reduced mass the stretch of a bond to one of its atoms is too low, by up to about half where that atom is much the lighter. The layer is held still too, so the stretch of a heavy atom's bond to one of its light atoms can be several times too low. The layer's copies are spectators, and whatever the equation names is added to them. Every structure has that same count, which stay whole on the slab but are arranged anew, and its energy is taken against the layer alone, as its own search arranged it, which needn't be the lowest way. What is added can squeeze the spectators into the rest of a small cell, which can cost more than on a wide face at this coverage. Only a metal atom that is added, bare or in a complex, may bond to spectators, and not if one of its ligands is their like. Any other bond to one counts as another species, and so as another step. Whether such a layer would form, or last at a process's temperature, isn't tested here.", "the_layer_alone_in_rev-vdW-DF2": {"copies_by_their_bonds": {"C to 1 Ir": 6}}, "known_errors": ["Against 9 binding energies of H, O and small molecules on Ru, Rh and Ir, derived from measurements, the mean absolute error was 0.33 eV (29% of the mean size) in rev-vdW-DF2, 0.49 (43%) in r²SCAN+rVV10, 0.33 (29%) in optB88-vdW and 0.29 (25%) in RPBE. In rev-vdW-DF2, all of them were too strong. RPBE's error is mostly that of NH₃ and two alkanes, which it binds too weakly or not at all. In rev-vdW-DF2, 7 differences between them of over 0.2 eV (0.61 on average) were 25% off, and 100% had the right sign. So rev-vdW-DF2 missed our pass mark (0.2 eV and 25%, with differences under 50% off and 85% right in sign). Trends between faces are barely tested. No measured case had a halogen, a precursor or a large ligand, or was on Mo or a compound.", "In all 26 whole reactions that were checked against tabulated enthalpies (of metal halides, carbonyls and RuO₄), all four methods put the way from the gaseous precursor to the film too far uphill, by a mean 1.6 to 1.9 eV a molecule (47% to 57% of the mean size). Their spread doesn't show this error, and how it's shared among the steps is unknown.", "That check is of clean faces. Among spectators only two values were checked, water's binding among O on Ru and CO's barrier to burning among O on Rh (with 0.44 of a layer, against the measured 0.5), and the mean absolute error was 0.18 eV (20% of the mean size) in rev-vdW-DF2, 0.33 (37%) in r²SCAN+rVV10, 0.18 (21%) in optB88-vdW and 0.27 (30%) in RPBE. These are too few for a pass.", "A lower arrangement may exist. A fragment that is no step's reactant has seldom had such a start.", "Of 161 random states and tops on covered faces, a search twice as long from another seed found one lower by over 0.1 eV for 29 (18%), by 1.12 eV at most, and only a higher one for 25. It found one for 1 of the 2 that had none.", "In 14 random cases with no spin in the narrower cells, VASP's r²SCAN+rVV10 gave the saddles' heights over their two ends within 0.008 eV of this program's on average (1.0% of their mean size), and 0.04 eV at worst."], "search": "The learned potential PET-MAD relaxed 56 starts, and then 32 changes to the lowest. Some were set aside, as it bonded to a spectator (11 starts). Another learned potential relaxed the lowest again. DFT relaxed 5 of the proposed structures.", "reaction": "Ir(solid) + CH4(g) + H2O(g) → Ir(CO)* + 3 H2(g)", "its_energy_eV": {"covered": {"rev-vdW-DF2": 2.53, "r²SCAN+rVV10": 2.72, "optB88-vdW": 2.31, "RPBE": 2.86, "range": "0.55 eV, 21% of their mean size (0.41 eV without RPBE)", "signs": "agree"}, "clean": {"rev-vdW-DF2": 2.29, "r²SCAN+rVV10": 2.5, "optB88-vdW": 2.12, "RPBE": 2.38}}, "rise_from_the_clean_face_eV": {"rev-vdW-DF2": 0.23, "r²SCAN+rVV10": 0.22, "optB88-vdW": 0.19, "RPBE": 0.48, "range": "0.29 eV, 104% of their mean size (0.04 eV without RPBE)", "signs": "agree"}, "in_rev-vdW-DF2": {"bonded": "Ir to 3 Ir", "bonded_on_the_clean_face": "Ir to 3 Ir", "bonds_to_the_slab_Å": {"Ir1–Ir(s)": [2.5, 2.57, 2.67]}, "own_bonds_Å": {"Ir1–C2": 1.85, "C2–O3": 1.16}, "bader_charge_e": 0.02, "bader_charges_e": {"Ir1": 0.18, "C2": 0.91, "O3": -1.07}, "work_function_eV": {"the_layer_alone": 6.11, "with_it": 6.1}, "wavenumbers_cm-1": "47 69 75 85 140 429 436 509 1968", "to_the_nearest_spectators_Å": ["O3–O(l) 3.14", "Ir1–C(l) 3.40", "O3–O(l) 3.70"], "structure_Å": "Ir1 0.00 0.00 1.81; C2 1.12 0.64 3.13; O3 1.86 1.05 3.93; Ir(s) 1.21 -0.82 -0.22; Ir(s) -0.18 1.57 -0.21; Ir(s) -1.55 -0.81 -0.21; O(l) 4.31 -0.65 2.96; C(l) -3.00 1.60 1.85; O(l) 4.27 3.70 2.98"}, "run_times": ["a search for a fragment's layers with the learned potential PET-MAD (136 atoms): 3,047 s on 16 vCPUs (AMD EPYC).", "anneals by molecular dynamics, and relaxations with a learned potential, and not DFT (108 atoms): 97 s on one shared H100.", "relaxations with a learned potential, and not DFT, 2 runs (108 to 111 atoms): 1 s each on one shared H100.", "rev-vdW-DF2 relaxation of a slab in our DFT code, 10 runs (108 to 111 atoms): 97 to 762 s each on 16 vCPUs (AMD EPYC, Intel Xeon).", "rev-vdW-DF2 single point on a slab in our DFT code, with a search for lower electronic states, 3 runs (108 to 111 atoms): 54 to 746 s each on 16 vCPUs (AMD EPYC, Intel Xeon).", "a search for a fragment's poses with the learned potential PET-MAD (99 atoms): 479 s on 16 vCPUs (AMD EPYC).", "a search for a fragment's poses among spectators with the learned potential PET-MAD (111 atoms): 305 s on 16 vCPUs (Intel Xeon).", "r²SCAN+rVV10 single point on a slab in our DFT code, with a search for lower electronic states, 2 runs (108 to 111 atoms): 230 to 655 s each on 16 vCPUs (AMD EPYC, Intel Xeon).", "optB88-vdW single point on a slab in our DFT code, with a search for lower electronic states, 2 runs (108 to 111 atoms): 79 to 80 s each on 16 vCPUs (AMD EPYC).", "RPBE single point on a slab in our DFT code, with a search for lower electronic states, 2 runs (108 to 111 atoms): 45 to 109 s each on 16 vCPUs (AMD EPYC).", "rev-vdW-DF2 force constants of an adsorbate by finite differences in our DFT code (111 atoms): 2,044 s on 16 vCPUs (Intel Xeon)."]}